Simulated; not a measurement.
{"material": "amorphous Fe₇₄B₁₃Co₇Nb₆", "nominal_atomic_percent": {"B": 13.0, "Co": 7.0, "Fe": 74.0, "Nb": 6.0}, "how_its_cells_were_made": "The learned potential PET-OMat-S 1.0 cooled 4 melts of about 100 atoms (starting temperature 2500 to 2700 K) at 68 to 73 K/ps, with its pressure corrected to DFT's, to 45% of their starting temperature, and then to 300 K in a few ps. VASP, in r²SCAN at one k-point, with collinear spin from a ferromagnetic start, then relaxed each glass's atoms and volume at 0 K. So fast a quench leaves more disorder than a real glass has, and the composition may really crystallise or unmix.", "cell": "Number 1 of 4. One cell's values scatter about the glass's.", "atoms_in_the_cell": {"B": 13, "Co": 7, "Fe": 74, "Nb": 6}, "structure": {"method": "A learned potential's quench, relaxed in r²SCAN by VASP.", "cubic_cell_side_angstrom": 10.423, "positions_angstrom": {"B": [[0.44, 0.22, 5.52], [8.06, 1.17, 6.72], [0.88, 3.29, 6.23], [9.1, 2.91, 9.92], [2.63, 0.74, 3.1], [3.54, 2.96, 4.61], [0.5, 9.25, 4.43], [6.36, 0.68, 1.38], [2.15, 1.07, 9.18], [9.08, 10.1, 9.41], [5.1, 5.06, 5.35], [3.55, 8.55, 1.47], [6.12, 6.9, 0.45]], "Co": [[1.59, 8.22, 0.42], [0.84, 4.6, 1.93], [3.39, 10.26, 7.66], [8.26, 6.99, 5.04], [7.66, 3.14, 6.73], [7.93, 3.42, 4.28], [4.82, 6.43, 6.79]], "Fe": [[0.5, 0.77, 3.37], [4.28, 0.26, 1.81], [3.86, 1.75, 6.39], [2.31, 3.22, 8.2], [2.24, 2.78, 2.7], [3.26, 4.88, 1.65], [1.91, 5.73, 10.27], [2.58, 10.25, 5.07], [6.61, 5.25, 3.67], [3.86, 8.41, 6.1], [2.32, 6.63, 6.5], [4.25, 2.6, 1.35], [3.24, 4.3, 6.08], [0.9, 4.99, 7.35], [7.01, 5.32, 6.12], [10.16, 6.35, 1.07], [5.67, 3.13, 5.22], [1.19, 8.98, 6.69], [4.47, 1.27, 3.96], [9.77, 0.31, 7.46], [10.25, 3.15, 3.61], [5.88, 4.9, 1.21], [8.06, 1.53, 8.73], [3.87, 6.38, 4.42], [0.0, 6.95, 5.83], [7.96, 5.98, 10.41], [7.89, 9.62, 0.99], [6.02, 7.74, 4.58], [3.24, 5.56, 8.32], [7.4, 9.88, 7.74], [6.19, 2.58, 10.38], [2.06, 3.14, 0.15], [2.02, 0.82, 0.95], [1.79, 9.33, 2.58], [4.04, 6.98, 0.05], [4.26, 4.27, 9.96], [6.46, 9.98, 3.22], [6.87, 7.75, 6.87], [9.52, 4.51, 5.76], [10.42, 2.37, 1.34], [6.33, 2.46, 2.66], [5.96, 0.21, 9.8], [0.1, 7.37, 3.22], [5.0, 6.92, 2.33], [9.31, 8.42, 7.74], [7.29, 8.15, 9.49], [1.83, 2.07, 4.94], [2.88, 7.96, 8.49], [5.94, 6.08, 8.9], [2.39, 6.93, 2.25], [4.06, 1.74, 9.33], [9.32, 9.31, 2.88], [0.11, 1.5, 9.52], [0.98, 9.69, 9.07], [5.96, 1.39, 7.52], [7.56, 4.02, 9.09], [8.21, 1.42, 0.59], [5.52, 9.99, 5.74], [5.19, 8.75, 8.37], [9.86, 3.09, 7.81], [9.24, 5.43, 3.59], [1.45, 1.24, 7.14], [3.48, 9.75, 10.07], [2.03, 7.85, 4.54], [0.7, 7.05, 8.59], [5.59, 8.86, 0.96], [4.1, 8.9, 3.54], [8.51, 1.26, 2.96], [10.27, 4.53, 9.83], [4.51, 4.17, 3.41], [9.55, 8.17, 10.2], [7.0, 1.26, 4.99], [9.64, 1.91, 5.53], [10.2, 10.29, 0.93]], "Nb": [[5.18, 3.8, 7.69], [8.37, 3.97, 1.58], [8.76, 5.95, 7.95], [8.66, 9.61, 5.28], [1.56, 5.06, 4.37], [7.71, 7.27, 2.18]]}}, "density": {"method": "The volume that VASP's r²SCAN gave after the learned potential's quench.", "known_error": "Against 31 measured amorphous metals it was 3% high on average, and its root-mean-square error in a change was 9%.", "g_per_cm3": 7.69}}